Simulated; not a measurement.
{"film": "amorphous In–Ga–Zn oxide (In:Ga:Zn = 4:1:1)", "defect": "one added H", "series": "Added H atoms in amorphous In–Ga–Zn oxide (In:Ga:Zn = 4:1:1), from site to site", "method": "Plane-wave PAW DFT in our DFT code, at the one k-point (¼, ¼, ¼) and at the film's own fixed lattice. r²SCAN found the structures, with the middle of a smooth cutoff at 330 eV in the searches and then at 540 eV. HSE06, DD-PBE0 and HISS are single points at those structures, at 510 eV. DD-PBE0 has 1/ε∞ = 0.257 of exact exchange, by the film's calculated ε∞, and HISS is a double range-separated hybrid. An even number of electrons was relaxed without spin, and then tested for a lower magnetic state in r²SCAN, but in the hybrids only at saddles with a narrow gap. \"HSE06, relaxed\" is no single point, but has each structure converged again in HSE06. At each charge DFT relaxed starting structures about the site, and for a full shell that stayed there a learned potential proposed more. The lowest form at the site was taken, which needn't be the lowest in the cell. Where hops were searched, it then settled, step by step, into any lower minimum that it reaches with its electrons kept, either over less than 0.2 eV or, if that minimum is no hop away, by a way no higher than its lowest hop. Values are for the settled form unless they say otherwise. H was searched throughout one sphere, of radius 3.5 Å about an O, so its forms lie at different places. At +1 it's a hydroxyl. At −1 it was searched as H⁻ on metal, and separately as a hydroxyl beside two electrons that metals trap within 4.2 Å of the H, and a level takes the lower of those in each method unless it says otherwise. That second search mostly began by drawing two metals together as the O between them made way. It had no learned potential, hops or settling, so how fast its form arises is unknown, and charge 0 wasn't started from it. A hop moves an O or H by over 1.5 Å to another site, or changes what an H is bonded to. It keeps any trapped electrons at every minimum and saddle on its way, and in r²SCAN has a barrier back of at least 0.15 eV. Its barrier is r²SCAN's highest saddle over the start, with no zero-point energy or correction for images. Where it has several, those within 0.1 eV of that one were tested too, and some lower ones, as where its prefactor is large. Its rate adds the waiting time over any of them that lengthens the wait by a quarter or more in some method. An untested one may still be the slowest. A rate is along that one way, and counts no time in any minimum but the start. A hop's end may fall further. A single hop may be undone, so these aren't the activation energies of diffusion. Climbing-image nudged elastic bands (NEBs) ran towards the likeliest neighbouring minima. A saddle was sought at each hump, and any that converged was relaxed down both sides, until saddles, or NEBs with no hump, joined the two ends, or a few rounds had run. The lowest hops found are given, with each sort of end in turn. Rates are from harmonic transition-state theory with quantum modes and no thermal expansion, times Skodje and Truhlar's tunnelling factor for a parabolic barrier. A prefactor is one saddle's rate divided by exp(−barrier/kT), so it includes the zero-point energy, which the barrier leaves out. Every method's rate has r²SCAN's prefactor, in which any other mode within 15 cm⁻¹ of zero counts as 15. The modes are the whole cell's, at the lower cutoff. Structures and charges are r²SCAN's. In, Ga and Zn count as bonded to O within 2.65, 2.35 and 2.5 Å, and to H within 2.45, 2.2 and 2.25. A bond to O is broken or made if it passes that by 0.15 Å on both sides. Coordinates are in Å from the O, the vacant site, the H or the middle of two H.", "film's_making": "The film is modelled by 7 cubic, periodic and stoichiometric cells of 174 atoms, with no surface and no hydrogen of their own. A learned potential cooled each from a melt, at 10 K/ps from 1,900 to 700 K, at no pressure. 1 more of this film's cells was dropped for beginning to crystallise. r²SCAN relaxed the cells to zero pressure, though a cube keeps a shear stress of about 1 GPa, and aged them: it put a vacancy (neutral, and +2) or a proton at each O, or a hydride beside each metal atom, relaxed, undid that and relaxed again, and kept any form that was over 0.04 eV lower with no O–O or metal–metal bond. A wider search can still find lower ones. A sputtered or ALD film isn't made so, and its structure may differ.", "known_errors": "At 34 sites r²SCAN's search was repeated with twice the effort and another seed. Of their 50 lowest barriers, 37 stayed within 0.05 eV. The rest moved by a median of 24%, and three several-fold, mostly as the defect began in another form. At the full cutoff and with opposite finite differences, 12 hops' r²SCAN prefactors moved by 0.08 of a decade (root mean square; 20%), but the harmonic approximation itself wasn't tested. Converged again in cells eight times as large, in r²SCAN at the lower cutoff, 61 barriers moved by 0.10 eV (root mean square; 12% of their mean), and most where the defect rearranges the film widely. Nine more had saddles whose filled level lay over r²SCAN's conduction edge or within 0.3 eV of it, and at least four of those ionised. Even with their electrons kept at the defect, the nine fell by 25% on average (17% in HSE06 at those structures), and two by over 75%. At the same structures, 31 r²SCAN barriers differed in VASP by 0.05 eV (root mean square; 6%). Against the RPA at the same structures, 36 barriers of defects with H were on average 12% lower in r²SCAN, and 7 to 8% in HSE06 and DD-PBE0, while HISS's scattered by 12%. For 24 of bare vacancies, the root mean square difference was 5% in HSE06 and DD-PBE0, 10% in r²SCAN and 14% in HISS. ", "lab_check": "We found no measurement of single hops in a film, or of H⁻'s, so only H⁺'s long-range diffusion was tested. For H⁺ in crystalline In₂O₃, HSE06's diffusivity at 450 °C was 6 times the measured one, within our bar of 30 times, but its activation energy was 44% (0.21 eV) too high, which misses our bar of 25%. In amorphous InGaZnO₄, HSE06's diffusivity (a geometric mean of eight cells) was off from four measured ones by a factor of 12 (from the logarithms' root mean square), within the bar of 30, being about 12 times too low at 100 °C and 19 times too high at 400. Its activation energy was 54% (0.44 eV) over the slope through those four, which misses the bar of 25%, and the other methods' were 46 to 68% over. The search was widened after the first comparison, in which HSE06 had a factor of 14 and 61%. The four are from one study, by way of a later paper's figure, of films rich in H whose ratio we took to be 1:1:1, and don't lie on one line: deuterium's slope up to 200 °C is 0.89 eV, and H's from 300 °C is 1.29. In crystalline ZnO, where we set no bar as measured slopes disagree, HSE06's diffusivity at 300 °C was about 85 times two measured ones, which traps may lower. Models of films' anneals and transistors' drift that were built on like calculations have missed their tests against measurements.", "cell": {"atoms": "In48 Ga12 Zn12 O102", "side_Å": 13.16, "film's_density_g/cm³": 6.37}, "site": "cell 1, site 98, an O that was chosen at random, apart from its cell's others", "charges": [{"charge": "+1", "start": {"hydrogen_is": "a hydroxyl", "hydrogen": [{"nearest_O_Å": 0.99, "next_O_Å": 1.75, "between_those_O_Å": 2.72, "nearest_O's_metals": "In at 2.11 Å (5 O), In at 2.15 Å (5 O)", "Bader_charge_e": 0.62}]}, "search": "15 relaxations at neighbouring places, 34 NEBs and 39 saddles", "hops": [{"hop": "the proton moves to another O", "saddles_on_the_way": 1, "H_moves_Å": [0.72], "film's_change": {"furthest_move": "In by 0.77 Å", "move_over_0.5_Å": "1 In and 3 O", "bonds_broken": "2 In–O", "bonds_made": "2 In–O"}, "saddle": {"its_unstable_mode_moves_most": "H", "hydrogen": [{"nearest_O_Å": 1.217, "next_O_Å": 1.25, "between_those_O_Å": 2.46, "nearest_O's_metals": "In at 2.11 Å (4 O), In at 2.23 Å (5 O), In at 2.42 Å (6 O)", "Bader_charge_e": 0.62}], "atoms_within_3.5_Å_of_the_moving_H_xyz": "H 0.00 0.00 0.00; O -0.32 -1.14 0.27; O 0.13 1.20 -0.33; In -1.65 -0.68 1.84; In -0.23 1.13 -2.45; O 1.20 1.03 2.21; In 1.95 2.01 0.59; In -1.21 -2.23 -1.47; In -1.66 2.41 0.29; O -2.86 0.71 0.87; O -0.81 -0.83 -2.98; O -2.14 1.80 -1.69; O 2.13 -1.81 1.91; In 0.82 -3.18 0.94", "imaginary_wavenumber_cm⁻¹": 913}, "end": {"hydrogen_is": "a hydroxyl", "hydrogen": [{"nearest_O_Å": 0.992, "next_O_Å": 1.84, "between_those_O_Å": 2.78, "nearest_O's_metals": "In at 2.23 Å (5 O), In at 2.28 Å (5 O), In at 2.41 Å (6 O)", "Bader_charge_e": 0.62}]}, "end_over_the_start_eV": {"r²SCAN": 0.08, "HSE06": -0.06, "DD-PBE0": -0.06, "HISS": -0.23}, "barrier_eV": {"r²SCAN": 0.33, "HSE06": 0.29, "DD-PBE0": 0.29, "HISS": 0.28}, "barrier's_range_across_methods": {"eV": 0.05, "percent_of_their_mean": 15}, "zero-point_change_eV": -0.11, "rates": {"100 °C": {"prefactor_THz": 190.0, "log10_of_the_rate_per_second": {"r²SCAN": 9.9, "HSE06": 10.4, "DD-PBE0": 10.3, "HISS": 10.5}, "range_in_decades": 0.6, "H's_rate_over_D's": 4.6}, "250 °C": {"prefactor_THz": 59.0, "log10_of_the_rate_per_second": {"r²SCAN": 10.6, "HSE06": 11.0, "DD-PBE0": 11.0, "HISS": 11.1}, "range_in_decades": 0.4, "H's_rate_over_D's": 2.9}, "400 °C": {"prefactor_THz": 32.0, "log10_of_the_rate_per_second": {"r²SCAN": 11.1, "HSE06": 11.4, "DD-PBE0": 11.3, "HISS": 11.4}, "range_in_decades": 0.3, "H's_rate_over_D's": 2.3}}, "notes": ["At the end, relaxing in HSE06 led to another structure, with a move of 0.8 Å, so that has no value."]}, {"hop": "the proton moves to another O", "saddles_on_the_way": 1, "H_moves_Å": [1.66], "film's_change": {"furthest_move": "In by 0.66 Å", "move_over_0.5_Å": "1 In and 2 O", "bonds_broken": "2 In–O", "bonds_made": "1 In–O"}, "saddle": {"its_unstable_mode_moves_most": "H", "hydrogen": [{"nearest_O_Å": 1.178, "next_O_Å": 1.31, "between_those_O_Å": 2.38, "nearest_O's_metals": "In at 2.15 Å (5 O), In at 2.18 Å (6 O), In at 2.22 Å (6 O)", "Bader_charge_e": 0.6}], "atoms_within_3.5_Å_of_the_moving_H_xyz": "H 0.00 0.00 0.00; O 0.66 0.07 0.97; O -0.40 0.59 -1.09; In 1.60 1.27 -0.55; O -0.75 -2.39 -0.68; In -2.08 -1.65 0.70; In -0.56 1.17 2.47; In -2.42 1.68 -0.64; O -1.78 -0.72 2.56; O -1.90 2.22 1.33; In 2.08 -1.01 2.23; In -0.67 0.28 -3.22; O -3.30 -0.25 -0.23; O 1.73 -2.73 0.85; O 3.14 0.06 -1.29", "imaginary_wavenumber_cm⁻¹": 1121}, "end": {"hydrogen_is": "a hydroxyl", "hydrogen": [{"nearest_O_Å": 0.98, "next_O_Å": 2.21, "between_those_O_Å": 3.18, "nearest_O's_metals": "In at 2.17 Å (5 O), In at 2.17 Å (6 O), In at 2.34 Å (6 O)", "Bader_charge_e": 0.61}]}, "end_over_the_start_eV": {"r²SCAN": 0.45, "HSE06": 0.36, "DD-PBE0": 0.35, "HISS": 0.23}, "barrier_eV": {"r²SCAN": 0.94, "HSE06": 0.99, "DD-PBE0": 1.0, "HISS": 1.08}, "barrier's_range_across_methods": {"eV": 0.14, "percent_of_their_mean": 14}, "zero-point_change_eV": -0.13, "rates": {"100 °C": {"prefactor_THz": 540.0, "log10_of_the_rate_per_second": {"r²SCAN": 2.1, "HSE06": 1.4, "DD-PBE0": 1.3, "HISS": 0.2}, "range_in_decades": 1.9, "H's_rate_over_D's": 5.6}, "250 °C": {"prefactor_THz": 130.0, "log10_of_the_rate_per_second": {"r²SCAN": 5.1, "HSE06": 4.6, "DD-PBE0": 4.5, "HISS": 3.7}, "range_in_decades": 1.4, "H's_rate_over_D's": 3.1}, "400 °C": {"prefactor_THz": 64.0, "log10_of_the_rate_per_second": {"r²SCAN": 6.8, "HSE06": 6.4, "DD-PBE0": 6.3, "HISS": 5.7}, "range_in_decades": 1.1, "H's_rate_over_D's": 2.4}}, "notes": ["At the saddle, relaxing in HSE06 led to another structure, with a move of 0.7 Å, so that has no value.", "At the end, relaxing in HSE06 led to another structure, with a move of 0.8 Å, so that has no value."]}, {"hop": "the proton moves to another O", "saddles_on_the_way": 2, "H_moves_Å": [4.19], "film's_change": {"furthest_move": "In by 0.62 Å", "move_over_0.5_Å": "1 In and 1 O", "bonds_broken": "1 In–O", "bonds_made": "1 In–O"}, "saddle": {"its_unstable_mode_moves_most": "H", "hydrogen": [{"nearest_O_Å": 1.191, "next_O_Å": 1.26, "between_those_O_Å": 2.37, "nearest_O's_metals": "In at 2.11 Å (5 O), In at 2.16 Å (5 O), In at 2.22 Å (5 O)", "Bader_charge_e": 0.6}], "atoms_within_3.5_Å_of_the_moving_H_xyz": "H 0.00 0.00 0.00; O 0.81 0.77 0.40; O -0.71 -1.03 0.18; In 1.01 -1.07 1.52; In -0.47 2.45 0.45; In -1.24 -1.90 -1.68; O -2.37 1.47 0.72; In -2.68 -0.53 1.04; O 0.72 -1.81 -2.36; O 0.51 1.57 -2.57; In 2.95 1.33 0.63; O 2.57 -2.07 0.58", "imaginary_wavenumber_cm⁻¹": 1024}, "end": {"hydrogen_is": "a hydroxyl", "hydrogen": [{"nearest_O_Å": 0.991, "next_O_Å": 1.85, "between_those_O_Å": 2.76, "nearest_O's_metals": "In at 2.18 Å (5 O), In at 2.19 Å (5 O), In at 2.24 Å (5 O)", "Bader_charge_e": 0.62}]}, "end_over_the_start_eV": {"r²SCAN": 0.24, "HSE06": 0.21, "DD-PBE0": 0.2, "HISS": 0.16}, "barrier_eV": {"r²SCAN": 0.95, "HSE06": 0.92, "DD-PBE0": 0.93, "HISS": 0.94}, "barrier's_range_across_methods": {"eV": 0.03, "percent_of_their_mean": 3}, "zero-point_change_eV": -0.1, "rates": {"100 °C": {"prefactor_THz": 98.0, "log10_of_the_rate_per_second": {"r²SCAN": 1.1, "HSE06": 1.6, "DD-PBE0": 1.5, "HISS": 1.3}, "range_in_decades": 0.4, "H's_rate_over_D's": 5.0}, "250 °C": {"prefactor_THz": 28.0, "log10_of_the_rate_per_second": {"r²SCAN": 4.3, "HSE06": 4.6, "DD-PBE0": 4.5, "HISS": 4.4}, "range_in_decades": 0.3, "H's_rate_over_D's": 3.0}, "400 °C": {"prefactor_THz": 15.0, "log10_of_the_rate_per_second": {"r²SCAN": 6.1, "HSE06": 6.3, "DD-PBE0": 6.2, "HISS": 6.2}, "range_in_decades": 0.2, "H's_rate_over_D's": 2.3}}}], "notes": ["At the start, relaxing in HSE06 led to another structure, with a move of 0.7 Å, so that has no value."]}, {"charge": "−1", "start": {"hydrogen_is": "H on metal", "hydrogen": [{"nearest_O_Å": 2.422, "its_metals": "In at 1.81 Å (4 O), In at 2.02 Å (5 O), In at 2.40 Å (5 O)", "Bader_charge_e": -0.45}]}, "search": "22 relaxations at neighbouring places, 13 NEBs and 17 saddles", "ionising": "It can give electrons to the conduction band, as it becomes a hydroxyl. In r²SCAN the lowest such way found has its top 0.74 eV over the start. That is only an upper bound, and has no rate, since the band lies well over its true edge at this k-point.", "hops": [{"hop": "H moves among the metals", "saddles_on_the_way": 2, "at_the_highest": "a rearrangement on the way", "H_moves_Å": [2.69], "film's_change": {"furthest_move": "O by 0.97 Å", "move_over_0.5_Å": "2 O, 1 Zn and 1 In", "bonds_broken": "2 In–O and 1 Zn–O", "bonds_made": "2 In–O and 1 Zn–O"}, "saddle": {"its_unstable_mode_moves_most": "O", "hydrogen": [{"nearest_O_Å": 2.403, "its_metals": "Zn at 1.74 Å (3 O), In at 1.96 Å (4 O)", "Bader_charge_e": -0.42}], "moving_O's_metals": "In at 2.14 Å (5 O), In at 2.15 Å (5 O), In at 2.29 Å (6 O), In at 2.57 Å (6 O)", "atoms_within_3.5_Å_of_the_moving_O_xyz": "O 0.00 0.00 0.00; In 0.24 1.86 1.04; In -1.69 0.51 -1.23; In 0.27 -2.00 -1.09; H 1.19 -0.74 1.95; In 2.30 0.38 -1.08; In -0.60 -1.48 2.22; O -0.97 2.50 -0.68; O -1.69 -1.57 -1.71; O 1.18 -0.53 -2.59; O 2.26 -1.94 -0.37; O 2.23 2.03 0.39; O -0.59 -2.93 0.63; O -3.07 0.38 0.29; Zn 2.64 -1.58 1.47", "imaginary_wavenumber_cm⁻¹": 94}, "end": {"hydrogen_is": "H on metal", "hydrogen": [{"nearest_O_Å": 2.659, "its_metals": "Zn at 1.62 Å (3 O)", "Bader_charge_e": -0.43}]}, "end_over_the_start_eV": {"r²SCAN": 0.32, "HSE06": 0.4, "DD-PBE0": 0.4, "HISS": 0.5}, "barrier_eV": {"r²SCAN": 0.51, "HSE06": 0.59, "DD-PBE0": 0.6, "HISS": 0.72}, "barrier's_range_across_methods": {"eV": 0.21, "percent_of_their_mean": 35}, "zero-point_change_eV": -0.04, "other_saddles_that_slow_it": [{"over_r²SCAN's_highest_eV": {"r²SCAN": -0.07, "HSE06": -0.15, "DD-PBE0": -0.16, "HISS": -0.24}, "imaginary_wavenumber_cm⁻¹": 65, "zero-point_change_eV": -0.04, "prefactor_THz": {"100 °C": 7.3, "250 °C": 5.9, "400 °C": 5.3}}], "rates": {"100 °C": {"prefactor_THz": 21.0, "log10_of_the_rate_per_second": {"r²SCAN": 6.3, "HSE06": 5.3, "DD-PBE0": 5.2, "HISS": 3.5}, "range_in_decades": 2.7, "H's_rate_over_D's": 1.2}, "250 °C": {"prefactor_THz": 16.0, "log10_of_the_rate_per_second": {"r²SCAN": 8.1, "HSE06": 7.5, "DD-PBE0": 7.4, "HISS": 6.2}, "range_in_decades": 1.8, "H's_rate_over_D's": 1.1}, "400 °C": {"prefactor_THz": 15.0, "log10_of_the_rate_per_second": {"r²SCAN": 9.1, "HSE06": 8.6, "DD-PBE0": 8.6, "HISS": 7.7}, "range_in_decades": 1.3, "H's_rate_over_D's": 1.1}}, "notes": ["Its rates, and H's over D's (in r²SCAN), count the other saddle given too, while the barrier and the prefactor beside them are those of r²SCAN's highest alone. A height over it is from single points at both saddles, as the search left them, with spin tested only at a narrow gap."]}, {"hop": "H moves among the metals", "saddles_on_the_way": 1, "H_moves_Å": [3.56], "film's_change": {"furthest_move": "O by 0.99 Å", "move_over_0.5_Å": "3 O", "bonds_broken": "2 In–O", "bonds_made": "2 In–O and 1 Zn–O"}, "saddle": {"its_unstable_mode_moves_most": "H", "hydrogen": [{"nearest_O_Å": 2.366, "its_metals": "In at 1.74 Å (4 O)", "Bader_charge_e": -0.33}], "atoms_within_3.5_Å_of_the_moving_H_xyz": "H 0.00 0.00 0.00; In 0.99 -0.14 1.42; O -1.11 2.04 -0.48; O 1.76 -1.57 -0.23; In -0.06 -2.31 -0.91; O -2.41 -0.77 -0.08; O -0.97 0.63 2.25; O 0.56 0.01 -2.50; In 0.46 2.01 -1.86; Ga -2.45 0.88 -0.96; O 2.32 1.62 -0.74; Ga -2.21 -0.70 1.80; In 2.54 -0.45 -1.84; In -1.17 2.57 1.66; O 1.53 -1.81 2.55", "imaginary_wavenumber_cm⁻¹": 250}, "end": {"hydrogen_is": "H on metal", "hydrogen": [{"nearest_O_Å": 2.367, "its_metals": "In at 1.88 Å (4 O), Ga at 1.88 Å (4 O), In at 2.23 Å (5 O)", "Bader_charge_e": -0.48}]}, "end_over_the_start_eV": {"r²SCAN": 0.48, "HSE06": 0.51, "DD-PBE0": 0.51, "HISS": 0.59}, "barrier_eV": {"r²SCAN": 1.06, "HSE06": 1.04, "DD-PBE0": 1.05, "HISS": 1.1}, "barrier's_range_across_methods": {"eV": 0.06, "percent_of_their_mean": 5}, "zero-point_change_eV": -0.02, "rates": {"100 °C": {"prefactor_THz": 19.0, "log10_of_the_rate_per_second": {"r²SCAN": -1.0, "HSE06": -0.8, "DD-PBE0": -0.9, "HISS": -1.6}, "range_in_decades": 0.8, "H's_rate_over_D's": 1.2}, "250 °C": {"prefactor_THz": 18.0, "log10_of_the_rate_per_second": {"r²SCAN": 3.1, "HSE06": 3.2, "DD-PBE0": 3.2, "HISS": 2.7}, "range_in_decades": 0.6, "H's_rate_over_D's": 1.2}, "400 °C": {"prefactor_THz": 18.0, "log10_of_the_rate_per_second": {"r²SCAN": 5.3, "HSE06": 5.4, "DD-PBE0": 5.4, "HISS": 5.0}, "range_in_decades": 0.4, "H's_rate_over_D's": 1.2}}}], "notes": ["At the start, relaxing in HSE06 led to another structure, with a move of 0.8 Å, so that has no value."]}], "note_on_the_runs": "A run of rough relaxations has up to four, with the time of all and the steps of the longest.", "run_times": ["rough r²SCAN relaxations of a search, in our DFT code, 10 runs (175 atoms): 144 to 630 s each on 8 vCPUs (AMD EPYC).", "rough r²SCAN bands, with their saddles and descents, in our DFT code, 47 runs (175 atoms): 117 to 2,916 s each on 8 vCPUs (AMD EPYC, Intel Xeon).", "r²SCAN saddle search and single point, in our DFT code, 6 runs (175 atoms): 278 to 397 s each on 8 vCPUs (AMD EPYC).", "single points in HSE06, DD-PBE0, HISS, with the search for lower states, in our DFT code, 10 runs (175 atoms): 41 to 67 s each on one H200.", "HSE06 saddle search and single point, in our DFT code, 5 runs (175 atoms): 31 to 86 s each on one H200.", "r²SCAN relaxation and single point, in our DFT code, 5 runs (175 atoms): 228 to 339 s each on 8 vCPUs (AMD EPYC).", "HSE06 relaxation and single point, in our DFT code, 5 runs (175 atoms): 23 to 32 s each on one H200.", "the whole cell's rough r²SCAN force constants, by finite differences, in our DFT code, 7 runs (175 atoms): 191 to 243 s each on one H200.", "the whole cell's rough r²SCAN force constants, by finite differences, in our DFT code (175 atoms): 199 s on one H100.", "single points in r²SCAN, HSE06, DD-PBE0, HISS, with the search for lower states, in our DFT code, 2 runs (175 atoms): 52 to 62 s each on one H100."]}